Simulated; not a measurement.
{"formula": "Ge3AsP2", "space_group": "C2/m", "property": "one free layer's structure and bands, and the energy to peel it off the crystal", "method": {"name": "r²SCAN+rVV10, with HSE06 for the gap that is marked so", "program": "dft", "known_error": "In our tests its exfoliation energies lay within the wide scatter of measurements for three crystals and 35% under the one measurement for a fourth, the gaps of 11 monolayers were on average a fifth narrower than tunnelling spectra give on a substrate (which itself narrows them), and the ionisation energies of three dichalcogenides were within 0.15 eV of the usual values on a substrate, so that with the narrow gaps their affinities came out 0.4 to 0.6 eV too large, while wide-gap BN's ionisation energy was 1.5 eV too small. Those tests were all without HSE06."}, "notes": ["Here k is in the reciprocal vectors of the layer's cell.", "The layer's values leave out spin–orbit coupling.", "The layer was relaxed with about 14 Å of vacuum between its images, keeping its symmetry, and wasn't tested for distortions or unstable vibrations. Its cell is converged to about 0.3% by its stress, with any steps made between relaxations in fixed cells.", "The space group and the ground state are the bulk crystal's, as are the sizes of the errors in the later notes, though their warnings about the method hold for the layer too."], "caution": "Some of these results are doubtful; see the notes after them.", "structure": {"free_layer": {"layer_group_in_its_standard_setting": "c2/m11", "cell": {"a": 3.656, "b": 10.809, "gamma": 99.74}, "columns": ["element", "x", "y", "height_Å"], "atoms": [["Ge", 0.6846, 0.3692, -1.379], ["Ge", 0.3213, 0.6425, -1.075], ["Ge", 0.0548, 0.1095, -0.337], ["Ge", 0.9452, 0.8905, 0.337], ["Ge", 0.6787, 0.3575, 1.075], ["Ge", 0.3154, 0.6308, 1.379], ["As", 0.5729, 0.1459, -1.9], ["As", 0.4271, 0.8541, 1.9], ["P", 0.2325, 0.4651, -2.442], ["P", 0.8853, 0.7705, -1.649], ["P", 0.1147, 0.2295, 1.649], ["P", 0.7675, 0.5349, 2.442]], "relaxed_in": "r²SCAN+rVV10"}, "bulk_crystal": {"cell": {"a": 15.775, "b": 3.68, "c": 9.45, "beta": 103.79}, "sites": [["Ge", "4i", 0.069, 0, 0.0923], ["Ge", "4i", 0.2524, 0, 0.7077], ["Ge", "4i", 0.3708, 0, 0.5801], ["As", "4i", 0.3407, 0, 0.958], ["P", "4i", 0.0393, 0, 0.3271], ["P", "4i", 0.3435, 0, 0.3259]], "relaxed_in": "r²SCAN+rVV10", "starting_structure": "a calculated one from the Open Quantum Materials Database"}}, "values": {"exfoliation_energy_meV_per_Å2": 18.4, "exfoliation_energy_meV_per_atom": 61, "layer_band_gap_eV": 1.89, "layer_gap_is_direct": false, "layer_least_direct_gap_eV": 2.02, "layer_valence_top_at": "a point near k = (0.09, 0.46)", "layer_conduction_bottom_at": "a point near k = (0.41, −0.21)", "layer_band_gap_hse06_eV": 2.31, "layer_ionisation_energy_eV": 5.77, "layer_electron_affinity_eV": 3.88, "layer_magnetic_order": "none", "layer_thickness_between_outermost_nuclei_Å": 4.88, "layer_strain_when_freed_percent": {"least": -1.1, "greatest": -0.6}, "layer_spacing_in_the_crystal_Å": 6.72, "shortest_contact_between_layers_Å": 3.47}, "ground_state": {"method": "r²SCAN+rVV10", "program": "dft", "energy_above_hull_meV_per_atom": 4, "magnetic_order": "none"}, "notes_on_the_results": {"notes": ["Where the edges lie is less sure than the gap, since other valleys may come close.", "In HSE06, by the DFT code, at the same positions and without spin–orbit coupling, the layer's gap is 2.31 eV, indirect by 0.15 eV. The crystal's gap in HSE06 is 1.12 eV.", "The shortest contact between the crystal's layers is As–P, which may be partly a chemical bond, unlike those in the van der Waals crystals of our tests.", "The remaining notes are on the crystal's structure and ground state.", "At its size, the gap in r²SCAN+rVV10 is typically 20 to 40% too narrow, by our tests, and can be under half the real one."]}, "run_times": {"this_property": ["r²SCAN+rVV10 single point, 10 runs (12 atoms, 162 k-points): 7 to 15 s each on 16 vCPUs (AMD EPYC), summing to 1.8 min.", "r²SCAN+rVV10 single point, 2 runs (12 atoms, cell with vacuum): 11 s (27 k-points) and 16 s (21 k-points) on 4 vCPUs (AMD EPYC).", "r²SCAN+rVV10 relaxation in a fixed cell, 4 runs (12 atoms, 27 k-points, cell with vacuum): from 12 s to 18 s (both of those: 5 steps) on 16 vCPUs (AMD EPYC), summing to 58 s.", "r²SCAN+rVV10 single point with band energies, 4 runs (12 atoms, 21 k-points, cell with vacuum): from 10 s (bands at 26 k-points) to 16 s (bands at 39 k-points) on 16 vCPUs (AMD EPYC), summing to 51 s.", "HSE06 single point with band energies (12 atoms, 20 k-points, bands at 4 k-points): 40 s on 32 vCPUs (AMD EPYC).", "HSE06 single point with band energies (12 atoms, 60 k-points, bands at 4 k-points): 38 s on 16 vCPUs (AMD EPYC).", "Together these used 90 vCPU-minutes."]}}